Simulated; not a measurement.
{"material": "amorphous SiO₂/largely crystalline HfO₂ with an oxide layer of 50% La and 50% Mo", "family": "dipole layers between amorphous silica and largely crystalline hafnia", "design": {"dopant": "La", "codopant": "Mo", "share": 50}, "added_cations_1e14_per_cm2": {"La": 3.63, "Mo": 3.63}, "method": "Learned potentials made this structure. NEP89 quenched the two films, and PET-MAD relaxed them, and then, with every mass set to 25 u, melted the middle of the stack at 5000 K, held it at 3200 K for 4.5 ps, cooled it to 1400 K in 9 ps and then to 100 K, and relaxed it. r²SCAN at 500 eV (PAW, Γ point, dipole correction) then relaxed it for up to 12 steps, towards 0.12 eV/Å. Atoms tagged 0 stayed where the potentials put them, and those tagged 2 moved as one body. The undoped stacks' and crystalline oxides' values were calculated beforehand in the DFT code, with the same PAW files. A threshold shift is the vacuum step of a blank, which is the same stack with a layer of HfO₂, less this stack's.", "check_against_measurements": "This method missed its check: for six elements, differences between mean shifts were 0.32 V off, where 0.25 was allowed and predicting no change gives 0.44. That supports a large change's direction, and not its size. The other quantities are unchecked. No measured shift was compared for Mo.", "limits": "There is no silicon channel, gate metal or fixed charge, and the layer was put at the interface by hand. The potentials have no explicit long-range electrostatics. PET-MAD's energies favour large dipoles more than r²SCAN's do, so it probably exaggerates differences between layers. The slab's free faces can set its gap. The melt's height is fixed by an assumed volume for each oxide, which the added thickness mostly repeats.", "note": "This is one small glass. Its step scatters from glass to glass by 0.6 to 1.2 V, depending on the layer, so only the mean of many is a prediction. A state's shares are as the DFT code divides it among the atoms, and another division would give other shares.", "zero_of_the_shifts": "The blank only adds HfO₂ to HfO₂, which should shift nothing, yet its vacuum step lies 0.26 ± 0.05 V from that of the stack with no layer, for an unknown cause. So the zero of these shifts is unsure by about that much, and those from the blank were mostly more negative than the measured ones.", "threshold_shift_of_all_cells_V": {"mean": -0.446, "standard_error": 0.066, "cells": 127, "mean_from_the_stack_with_no_layer": -0.179}, "r2SCAN": {"vacuum_step_hafnia_less_silica_eV": -1.558, "slab_gap_eV": 2.928, "highest_filled_state_shares": {"O": 0.96, "Si": 0.0, "Hf": 0.04, "Mo": 0.0, "La": 0.0}, "lowest_empty_state_shares": {"O": 0.4, "Si": 0.01, "Hf": 0.02, "Mo": 0.54, "La": 0.03}, "threshold_shift_V": 0.267, "largest_force_left_eV_per_angstrom": 0.114, "dopants": {"La": {"effective_coordination_number": 6.1, "oxygen_bond_angstrom": 2.43, "share_of_its_oxygens_on_Si": 0.32, "share_of_its_oxygens_on_Hf": 0.5}, "Mo": {"effective_coordination_number": 4.21, "oxygen_bond_angstrom": 1.793, "share_of_its_oxygens_on_Si": 0.11, "share_of_its_oxygens_on_Hf": 0.44}}, "Si_O_Si_bridges": 44, "oxygens_on_one_Si": 8, "O_O_bonds": 0}, "structure_from_the_learned_potentials": {"cell_angstrom": [10.5, 10.5, 30.0], "elements": "O Si O Si O O O Si Si Si Si O O O O O O O Si O O O O O O O O Si Si O O O Si Si Si Si O O O O O Si O Si Si O O Si O O O Si Si Si O O Si O O O O O O O O O O Si Si O O Si O O O Hf Hf O O O O Hf Hf O O Hf O O O Hf Hf O Hf O O O O O O Hf Hf Hf O Hf Hf O O O O O O O O O Hf Hf Hf O O O O Hf Hf O O O Hf O O Hf O Hf Hf O Hf O O O O Hf O O O O O O O O O Mo Mo O O La O O O O O La O La O Mo O Mo La O O O", "tags": "00011100100010000111001100100010110000110000111000011111110011111011111012211122112222122111112111222211121111111112222122222211112121212212222211111111111111111111111111", "positions_angstrom": [[5.39, 8.342, 5.7], [2.246, 3.444, 5.784], [2.34, 6.485, 7.768], [2.372, 8.968, 11.36], [9.115, 5.219, 10.552], [3.096, 3.89, 15.663], [1.194, 2.421, 5.066], [0.856, 8.887, 6.282], [7.835, 4.448, 9.915], [4.861, 2.137, 6.398], [2.404, 6.354, 6.139], [0.125, 1.775, 7.391], [9.562, 9.626, 10.318], [1.341, 10.381, 5.845], [5.27, 7.155, 8.015], [6.27, 3.005, 6.41], [5.158, 4.375, 8.259], [3.24, 3.8, 9.73], [1.772, 1.346, 11.069], [5.636, 6.712, 12.49], [3.773, 2.955, 5.491], [7.704, 4.504, 8.294], [8.6, 5.605, 15.094], [4.13, 4.67, 11.987], [3.962, 6.274, 5.77], [1.108, 8.76, 7.88], [2.43, 8.084, 9.995], [6.443, 4.4, 7.263], [5.823, 9.786, 6.313], [7.312, 9.922, 5.725], [7.25, 0.376, 10.015], [1.628, 7.661, 5.544], [5.68, 5.187, 11.936], [6.837, 1.785, 10.696], [0.986, 2.712, 8.371], [5.941, 8.342, 8.871], [6.418, 5.698, 6.271], [5.719, 9.681, 7.942], [2.733, 0.037, 11.09], [0.891, 8.928, 12.029], [4.353, 1.982, 7.949], [0.433, 1.247, 5.888], [5.031, 0.62, 5.84], [8.786, 10.09, 6.277], [10.139, 9.994, 11.809], [5.34, 8.407, 10.407], [3.548, 8.371, 12.307], [1.553, 7.498, 8.781], [9.752, 8.802, 6.014], [9.444, 0.815, 5.425], [1.853, 4.984, 5.448], [2.79, 4.045, 11.254], [0.17, 5.155, 10.061], [1.931, 3.326, 16.665], [0.354, 0.971, 11.732], [5.537, 2.276, 15.392], [5.148, 8.237, 12.028], [5.429, 2.42, 10.182], [0.121, 3.906, 9.018], [8.699, 10.322, 7.893], [7.548, 8.35, 9.139], [6.459, 5.126, 10.525], [6.776, 4.461, 12.941], [0.356, 6.606, 9.383], [1.568, 1.752, 9.521], [2.088, 3.343, 7.383], [1.414, 4.939, 11.138], [8.288, 9.807, 9.356], [4.531, 3.129, 9.054], [7.967, 2.896, 10.331], [6.694, 1.653, 12.267], [5.295, 6.881, 6.413], [6.069, 2.244, 19.346], [7.703, 0.568, 24.93], [7.375, 9.318, 23.116], [4.664, 5.798, 20.786], [7.286, 0.535, 19.48], [0.736, 7.456, 21.258], [10.144, 0.573, 24.879], [4.846, 9.324, 22.92], [6.076, 5.853, 19.357], [1.925, 4.144, 19.601], [1.012, 4.068, 23.405], [2.452, 4.067, 24.932], [4.893, 7.573, 24.878], [8.849, 5.818, 24.505], [8.684, 7.621, 21.059], [7.703, 4.068, 24.934], [2.126, 2.318, 23.117], [9.85, 2.266, 20.807], [7.224, 7.61, 19.547], [2.604, 9.886, 16.333], [7.24, 4.053, 19.265], [5.979, 0.54, 21.312], [2.453, 0.567, 24.931], [8.655, 4.099, 20.8], [9.008, 10.043, 12.908], [0.668, 0.603, 21.247], [7.375, 2.32, 23.118], [3.597, 5.818, 24.506], [3.598, 9.317, 24.505], [6.262, 4.07, 23.407], [8.525, 2.202, 19.157], [9.744, 5.854, 20.861], [9.969, 9.357, 20.804], [2.125, 9.318, 23.117], [3.436, 3.796, 20.836], [5.938, 7.559, 21.245], [0.563, 5.793, 19.192], [0.697, 4.121, 21.276], [9.658, 4.119, 13.011], [5.95, 4.086, 21.222], [10.186, 10.265, 17.152], [2.788, 3.109, 18.058], [4.76, 2.258, 20.851], [1.012, 0.568, 23.406], [8.849, 2.319, 24.507], [10.144, 4.074, 24.876], [10.098, 2.325, 22.921], [3.435, 7.699, 20.985], [7.704, 7.568, 24.931], [1.013, 7.568, 23.403], [8.848, 9.318, 24.506], [2.453, 7.567, 24.929], [10.097, 9.327, 22.92], [10.096, 5.827, 22.92], [4.621, 9.381, 20.778], [0.894, 9.167, 19.35], [3.536, 8.838, 18.703], [1.973, 7.467, 19.612], [2.125, 5.817, 23.117], [9.741, 5.68, 17.455], [6.262, 7.568, 23.405], [7.252, 7.871, 17.414], [6.262, 0.568, 23.405], [1.996, 7.238, 17.251], [7.375, 5.817, 23.119], [10.144, 7.573, 24.876], [3.165, 5.789, 19.349], [3.598, 2.317, 24.507], [4.848, 2.324, 22.923], [4.893, 4.072, 24.878], [4.894, 0.57, 24.877], [4.846, 5.827, 22.922], [1.233, 1.917, 16.388], [9.809, 7.62, 17.003], [2.428, 2.598, 11.89], [8.632, 9.238, 19.126], [8.581, 6.046, 19.111], [4.953, 3.778, 16.009], [3.253, 8.411, 16.944], [7.663, 0.318, 17.376], [5.972, 9.05, 13.158], [7.212, 0.437, 13.949], [5.707, 5.117, 15.157], [0.595, 2.5, 19.222], [8.297, 2.678, 14.876], [6.04, 9.357, 19.382], [8.198, 9.124, 15.345], [9.414, 2.107, 16.991], [8.371, 4.201, 17.493], [6.655, 7.33, 15.036], [5.541, 3.982, 17.62], [8.752, 9.173, 17.056], [8.676, 0.499, 20.966], [8.3, 4.222, 13.979], [1.889, 0.619, 18.522], [3.601, 0.642, 20.287], [4.572, 7.804, 15.948], [0.694, 4.395, 16.842]]}, "structure_after_r2SCAN": {"cell_angstrom": [10.5, 10.5, 30.0], "elements": "O Si O Si O O O Si Si Si Si O O O O O O O Si O O O O O O O O Si Si O O O Si Si Si Si O O O O O Si O Si Si O O Si O O O Si Si Si O O Si O O O O O O O O O O Si Si O O Si O O O Hf Hf O O O O Hf Hf O O Hf O O O Hf Hf O Hf O O O O O O Hf Hf Hf O Hf Hf O O O O O O O O O Hf Hf Hf O O O O Hf Hf O O O Hf O O Hf O Hf Hf O Hf O O O O Hf O O O O O O O O O Mo Mo O O La O O O O O La O La O Mo O Mo La O O O", "tags": "00011100100010000111001100100010110000110000111000011111110011111011111012211122112222122111112111222211121111111112222122222211112121212212222211111111111111111111111111", "positions_angstrom": [[5.39, 8.342, 5.7], [2.246, 3.444, 5.784], [2.34, 6.485, 7.768], [2.314, 8.919, 11.353], [9.118, 5.192, 10.567], [2.502, 3.162, 15.72], [1.194, 2.421, 5.066], [0.856, 8.887, 6.282], [7.864, 4.395, 9.911], [4.861, 2.137, 6.398], [2.404, 6.354, 6.139], [0.125, 1.775, 7.391], [9.568, 9.565, 10.295], [1.341, 10.381, 5.845], [5.27, 7.155, 8.015], [6.27, 3.005, 6.41], [5.158, 4.375, 8.259], [3.253, 3.717, 9.746], [1.691, 1.29, 11.083], [5.514, 6.616, 12.416], [3.773, 2.955, 5.491], [7.704, 4.504, 8.294], [8.202, 5.134, 15.383], [4.08, 4.546, 12.007], [3.962, 6.274, 5.77], [1.108, 8.76, 7.88], [2.439, 8.084, 9.971], [6.443, 4.4, 7.263], [5.823, 9.786, 6.313], [7.312, 9.922, 5.725], [7.259, 0.324, 10.056], [1.628, 7.661, 5.544], [5.615, 5.073, 11.955], [6.911, 1.766, 10.712], [0.986, 2.712, 8.371], [5.941, 8.342, 8.871], [6.418, 5.698, 6.271], [5.719, 9.681, 7.942], [2.669, -0.008, 11.114], [0.845, 8.829, 12.02], [4.353, 1.982, 7.949], [0.433, 1.247, 5.888], [5.031, 0.62, 5.84], [8.786, 10.09, 6.277], [10.097, 9.889, 11.811], [5.303, 8.388, 10.387], [3.45, 8.252, 12.283], [1.553, 7.498, 8.781], [9.752, 8.802, 6.014], [9.444, 0.815, 5.425], [1.853, 4.984, 5.448], [2.748, 3.964, 11.252], [0.168, 5.148, 10.063], [1.318, 2.686, 16.756], [0.286, 0.88, 11.754], [5.142, 1.922, 15.037], [5.038, 8.133, 11.973], [5.49, 2.385, 10.186], [0.121, 3.906, 9.018], [8.699, 10.322, 7.893], [7.543, 8.33, 9.133], [6.483, 4.976, 10.604], [6.575, 4.436, 13.132], [0.36, 6.603, 9.395], [1.509, 1.734, 9.542], [2.088, 3.343, 7.383], [1.405, 4.9, 11.134], [8.293, 9.78, 9.35], [4.573, 3.104, 9.069], [8.048, 2.831, 10.25], [6.87, 1.705, 12.3], [5.295, 6.881, 6.413], [5.267, 1.62, 19.38], [6.88, -0.081, 24.983], [6.552, 8.669, 23.17], [3.916, 5.154, 20.83], [6.516, -0.098, 19.533], [-0.051, 6.814, 21.309], [9.321, -0.076, 24.932], [4.024, 8.675, 22.974], [5.329, 5.197, 19.378], [1.153, 3.501, 19.656], [0.19, 3.419, 23.458], [1.629, 3.418, 24.985], [4.071, 6.924, 24.932], [8.026, 5.169, 24.558], [7.876, 6.986, 21.131], [6.88, 3.419, 24.987], [1.303, 1.669, 23.171], [9.072, 1.634, 20.86], [6.474, 6.984, 19.567], [1.755, 9.191, 16.38], [6.476, 3.389, 19.28], [5.196, -0.097, 21.36], [1.63, -0.082, 24.985], [7.867, 3.504, 20.816], [8.963, 9.842, 12.908], [-0.127, -0.032, 21.31], [6.552, 1.67, 23.171], [2.775, 5.168, 24.56], [2.776, 8.668, 24.558], [5.44, 3.42, 23.46], [7.733, 1.576, 19.245], [8.96, 5.241, 20.894], [9.19, 8.726, 20.86], [1.302, 8.669, 23.17], [2.634, 3.134, 20.912], [5.157, 6.906, 21.273], [-0.165, 5.165, 19.266], [-0.101, 3.464, 21.324], [9.471, 3.986, 13.173], [5.159, 3.441, 21.275], [9.512, 9.738, 17.332], [2.114, 2.461, 18.18], [3.966, 1.618, 20.9], [0.189, -0.081, 23.459], [8.026, 1.67, 24.56], [9.321, 3.424, 24.929], [9.275, 1.676, 22.974], [2.651, 7.081, 21.04], [6.881, 6.919, 24.984], [0.19, 6.919, 23.457], [8.025, 8.669, 24.559], [1.63, 6.918, 24.983], [9.274, 8.678, 22.973], [9.274, 5.178, 22.973], [3.853, 8.735, 20.828], [0.15, 8.535, 19.436], [2.773, 8.214, 18.727], [1.21, 6.831, 19.666], [1.302, 5.168, 23.17], [9.08, 5.111, 17.482], [5.44, 6.919, 23.459], [6.552, 7.332, 17.384], [5.439, -0.082, 23.458], [1.316, 6.511, 17.274], [6.553, 5.168, 23.172], [9.321, 6.924, 24.929], [2.413, 5.142, 19.443], [2.775, 1.668, 24.56], [4.025, 1.675, 22.976], [4.07, 3.423, 24.931], [4.071, -0.079, 24.931], [4.024, 5.178, 22.975], [0.601, 1.288, 16.467], [9.14, 7.106, 17.204], [2.346, 2.539, 11.905], [7.866, 8.627, 19.213], [7.875, 5.519, 19.106], [4.385, 3.249, 15.852], [2.508, 7.76, 16.971], [6.957, -0.278, 17.448], [5.789, 8.941, 13.131], [7.104, 0.15, 13.861], [4.932, 4.758, 15.144], [-0.18, 1.843, 19.264], [8.091, 2.302, 14.889], [5.272, 8.716, 19.419], [7.675, 8.641, 15.376], [8.8, 1.553, 17.142], [7.75, 3.593, 17.616], [6.013, 6.93, 15.123], [5.007, 3.28, 17.464], [8.098, 8.637, 17.132], [7.888, -0.131, 21.035], [8.072, 3.886, 14.083], [1.194, -0.041, 18.56], [2.833, -0.014, 20.353], [3.876, 7.336, 15.937], [0.086, 3.768, 16.965]]}, "run_times": ["melt and quench of 2 cells with the learned potential PET-MAD, 64 runs (170 atoms): 2,538 to 6,444 s each on 4 vCPUs (AMD EPYC, Intel Xeon).", "r²SCAN relaxation, 128 runs (170 atoms): 143 to 1,009 s each on 16 vCPUs (AMD EPYC, Intel Xeon).", "HSE06 single point, 4 runs (170 atoms): 505 to 1,265 s each on 16 vCPUs (AMD EPYC, Intel Xeon)."]}